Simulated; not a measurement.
{"formula": "FeNiPt2", "space_group": "P4/mmm", "property": "magnetic ground state among collinear orders", "method": {"name": "r²SCAN", "program": "dft", "known_error": "On metals of V to Ni other than oxides and halides in our tests, it told rightly whether a magnet has a net moment or is an antiferromagnet in 82 of 96, made strong magnets' net moments 14% too large on average, and gave moments to 13 of 22 that have no magnetic order. Its competing phases and elements may have used any of our builds. Put on one zero, their energies agreed within 0.13 meV per atom in nine of ten, but about one magnetic run in fifty ended in another state."}, "notes": ["The moments are spins alone, and a site's is that within a sphere whose radius is about 0.4 of its atom's shortest bond.", "The values with spin–orbit coupling rest on a further run, with no atom moved and the spins started along c. All the others leave it out.", "Moments that are too large can reverse the polarisation's sign, as they do in iron.", "A crystal with this formula and space group has been made, but this one began from another, predicted structure, and needn't have the same arrangement of atoms.", "r²SCAN puts the magnetic metals Cr, Fe and Co too low in energy beside many of their compounds, so one that has been made can seem unstable, most of all where that element is among its competing phases.", "In our tests r²SCAN made most magnetic metals' net moments too large, a few by over half. A weak moment can be several times too large, and even a large one may not be real."], "caution": "Some of these results are doubtful; see the notes after them.", "structure": {"cell": {"a": 2.715, "c": 7.335}, "sites": [["Fe", "1a", 0, 0, 0], ["Ni", "1b", 0, 0, 0.5], ["Pt", "2h", 0.5, 0.5, 0.2532]], "relaxed_in": "r²SCAN", "starting_structure": "a calculated one from the Alexandria database"}, "values": {"magnetic_order": "ferromagnetic", "kind_of_order_is_decided_in_this_method": true, "net_moment_μB_per_formula_unit": 4.83, "magnetisation_T": 1.04, "site_moments_μB": {"Fe": 3.3, "Ni": 0.95, "Pt": 0.39}, "spin_polarisation_at_fermi_level_percent": -68, "with_spin_orbit": {"sizes_of_spin_moments_μB": {"Fe": 3.28, "Ni": 0.92, "Pt": 0.38}, "net_spin_moment_μB_per_formula_unit": 4.77}, "without_it_on_the_same_k_points": {"sizes_of_spin_moments_μB": {"Fe": 3.29, "Ni": 0.95, "Pt": 0.39}, "net_spin_moment_μB_per_formula_unit": 4.82}, "list_of_orders": [{"order": "parallel spins", "energy_meV_per_magnetic_atom": 0}, {"order": "spins opposed in none of the Fe–Fe pairs at 2.71 Å and half at 7.34 Å", "energy_meV_per_magnetic_atom": 12.3}, {"order": "spins opposed in none of the Fe–Fe pairs at 2.71 Å and all at 7.34 Å", "energy_meV_per_magnetic_atom": 22}, {"order": "parallel spins on Fe with Ni opposed", "energy_meV_per_magnetic_atom": 28}, {"order": "spins opposed in all of the Fe–Fe pairs at 2.71 Å and none at 7.34 Å", "energy_meV_per_magnetic_atom": 39}]}, "ground_state": {"method": "r²SCAN", "program": "dft", "energy_above_hull_meV_per_atom": 71}, "notes_on_the_results": {"notes": ["By their coarse meshes of k-points, the list's energies can be several meV off.", "The polarisation is averaged over about 0.1 eV, and is negative since it favours the minority spin.", "The crystal lies 71 meV per atom above another structure of this formula, one from the Materials Project in space group P4/mmm too but with its atoms arranged differently.", "This is the lowest state found from 12 collinear starts. The list's distances and energies, per Fe or Ni atom, are from rougher runs with fewer k-points, on the structure relaxed from parallel spins. With the two compared states relaxed and with the full k-points, the best other state of short period (spins opposed in none of the pairs at 2.71 Å and all at 7.34 Å) lies 21 meV per Fe or Ni atom higher. An order that turns over less often, as with two layers up and two down, or unevenly, as with one spin in four, lies closer to parallel spins, at +11.5 meV per Fe or Ni atom with the full k-points, but isn't counted as the best other state. The list leaves out further states, from +57 up."]}}